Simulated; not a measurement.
{"formula": "PdIr3Se8", "space_group": "C2/m", "property": "Mössbauer parameters", "of": {"nucleus": "193Ir"}, "method": {"name": "r²SCAN+rVV10", "program": "dft", "known_error": "These runs use's own PAW data, which differ from the ground state's."}, "notes": ["Spin–orbit coupling is left out, which can move the gradients at and beside Ir. In our tests it moved some heavy elements' by next to nothing, and Bi's in Bi₂Se₃ by over half."], "structure": {"cell": {"a": 10.093, "b": 7.388, "c": 8.125, "beta": 128.06}, "sites": [["Pd", "2a", 0, 0, 0], ["Ir", "2b", 0, 0.5, 0], ["Ir", "4f", 0.25, 0.25, 0.5], ["Se", "4i", 0.0414, 0, 0.3414], ["Se", "4i", 0.4594, 0, 0.6644], ["Se", "8j", 0.2114, 0.2536, 0.1684]], "relaxed_in": "r²SCAN+rVV10", "starting_structure": "a calculated one from the Alexandria database"}, "values": {"sites": {"Ir1": {"isomer_shift_mm_per_s": -0.35, "quadrupole_splitting_mm_per_s": 1.31, "Vzz_1e21_V_per_m2": 8.39, "asymmetry": 0.25, "Vzz_axis": "at 61° to its shortest bond (to Se)"}, "Ir2": {"isomer_shift_mm_per_s": -0.34, "quadrupole_splitting_mm_per_s": 1.33, "Vzz_1e21_V_per_m2": 8.53, "asymmetry": 0.25, "Vzz_axis": "at 66° to its shortest bond (to Se)"}}, "mean_isomer_shift_mm_per_s": -0.35}, "ground_state": {"method": "r²SCAN+rVV10", "program": "dft", "energy_above_hull_meV_per_atom": 49, "magnetic_order": "none"}, "notes_on_the_results": {"notes": ["The parameters are for atoms at rest. Velocities are for the γ ray of 73 keV. The splitting has the sign of eQVzz, for the ground level's tabulated quadrupole moment Q of +751 mb (Stone, IAEA, INDC(NDS)-0833, 2021). A site's number counts its element's sites in the structure's order.", "By Löwdin's projections in the DFT code, Ir1's d orbitals hold 7.89 electrons, and dxy + dx²−y² − (dxz + dyz)/2 − dz² is 0.00, with z along the axis of Vzz; Ir2's d orbitals hold 7.88 electrons, and dxy + dx²−y² − (dxz + dyz)/2 − dz² is 0.00, with z along the axis of Vzz. These counts move charge from anions to cations, so they compare only between sites with like neighbours, and to about 0.03 electron. A positive imbalance makes Vzz more positive, but uneven p orbitals, which aren't counted, often outweigh it.", "The isomer shift is against Ir metal, from the density at the nucleus by a straight line that is fitted to the measured shifts of 7 sites. So few sites make the known error itself unsure, and five of them are complex ions, which we calculated in salts of our own choice."]}, "run_times": {"this_property": ["r²SCAN+rVV10 single point with electric field gradients (12 atoms, 800 k-points): 24 s on 16 vCPUs (Intel Xeon).", "r²SCAN+rVV10 single point with electric field gradients on a coarser k-mesh as a check (12 atoms, 384 k-points): 2.8 min on 4 vCPUs (Intel Xeon).", "r²SCAN+rVV10 single point (12 atoms, 384 k-points): 31 s on 16 vCPUs (AMD EPYC).", "Together these used 26 vCPU-minutes."]}}